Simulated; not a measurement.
{"what": "The passage of one Ta atom through monolayer 1H-MoSe₂ with one Se vacancy in the upper face.", "series": ["Metals through monolayer 1H-MoSe₂ with one Se vacancy in the upper face (the metal changes)", "Ta through openings in monolayer 1H-MoSe₂ (the opening changes)", "Ta through sheets with one chalcogen vacancy in the upper face (the sheet changes)"], "method": "Plane-wave PAW DFT in our DFT code, with a smooth cutoff about 450 eV, Gaussian smearing of 0.01 eV, a dipole correction and a search for lower electronic states at each minimum and top. Structures, and every value that names no other method, are from r²SCAN+rVV10 on Γ alone, at its own lattice constant. The values of HSE06+rVV10, rev-vdW-DF2, RPBE are single points at those structures, and not their own minima or saddles. HSE06's rVV10 has our DFT code's own fitted damping. RPBE has no dispersion. Each value under energies includes the change that r²SCAN+rVV10 gave on a Γ-centred 3×3 k-mesh. The periodic cell is neutral, with one guest, and the sheet free-standing, with no substrate, metal film or field. Energies are static, with no zero-point or thermal terms, and with collinear spin and no spin–orbit coupling.", "search": "The learned potential PET-MAD-S 1.6 proposed the structures: it dropped the atom on up to ten spots of each face (or of one, where they're alike) and put it at 16 random places in the sheet, all within 2.5 Å of the defect's middle, and relaxed 14 ways through, of which 3 had their minima relaxed in DFT. The minima and tops given here were then relaxed in r²SCAN+rVV10, with every atom free and the cell fixed, the tops by a climbing elastic band. The atom was also dropped into the widest channel, and straight over the potential's best landing, in r²SCAN+rVV10 itself. The path is the lowest over all those hops, which may be joined through copies by symmetry. Hops that looked far lower than the highest weren't climbed. No path was tried on which the atom stays behind in place of one of the sheet's, so a lower route may exist.", "lab_check": "The barriers are unchecked, as we found no measured one for a metal's passage through a known opening. Against related measurements, mostly on supported sheets or bulk crystals, r²SCAN+rVV10 missed two of our marks. Taking a top under the free atom's energy plus 0.3 eV as passable, it gave 4 of 5 reported outcomes (3 of them inferred with DFT's help), but not the only one that was blocked, Au at bilayer silica. For K on graphene it gave a binding 46% (0.46 eV) stronger, and a height just over 7% lower, than those on graphite, against marks of 25% and 7%. It met our marks on 6 bond lengths in graphene's holes (1.2% off on average; 4 are EXAFS fits of N-doped carbon powders) and on adatoms' sites and magnetism (5 of 6 right, but not Co's site).", "known_errors": "The search can miss a lower path or minimum. A second one, with other random starts and twice the effort, moved 5 of 58 random cases' barriers by over 0.1 eV: one down by 0.4 eV (53%), and four up by 8 to 14%. Another learned potential led DFT to a barrier over 0.1 eV lower in 2 of 27 (by 4 to 5%), and to such a deeper minimum in 1 of 28 (by 7% of its binding). Cells about twice as large moved 10 barriers by 0.05 eV on average (1.5% of their mean, but 45% of the smallest), and their binding energies by up to 7%, though the cases that depend most on the k-mesh weren't among them. In 4 cases VASP, on the same structures, differed by up to 0.02 eV in the barrier (at most 8%) and up to 0.13 eV in the binding energy (29% of that one).", "definitions": "A minimum counts if the guest has pulled none of the sheet's atoms from its place and lies within 3.3 Å of the defect's axis, or else only where no other was found. A landing is the lowest such one that an atom dropped from that side relaxed into, which can lie within the sheet, or at which the proposed paths stopped at over 2.2 Å from the middle on that side, if the way from there has the same top. A barrier is the path's top over that landing, so it leaves out the energy to get away again afterwards. The binding energy is the free atom's and the empty sheet's, less that of the deepest minimum that counts, which needn't lie on the path. A height is over the sheet's middle plane, as that lies about the atom. The solid metal is bcc Ta.", "empty_sheet": {"cell": "Mo27Se53", "unstrained_lattice_constant_A": 3.304, "faces_are_alike": false, "widest_straight_channel_radius_to_the_nuclei_A": 1.83, "cell_moment_muB": {"r²SCAN+rVV10": 0.0, "HSE06+rVV10": 0.0, "rev-vdW-DF2": 0.0, "RPBE": 0.0}, "highest_filled_and_lowest_empty_level_from_the_upper_vacuum_eV": {"r²SCAN+rVV10": [-5.6, -4.42], "HSE06+rVV10": [-5.84, -4.23]}, "about": "This is the lowest form that was found from starts near the plain cut. One whose atoms have hopped to other sites could be lower.", "largest_move_as_the_opening_relaxed_A": 0.16}, "free_atom_moment_muB": {"r²SCAN+rVV10": 3.0, "HSE06+rVV10": 3.0, "rev-vdW-DF2": 3.0, "RPBE": 3.0}, "outcome": "On the way from below the atom meets a trap, out of which it has to climb about 1.5 eV in r²SCAN+rVV10, more than the barrier from that side. A negative barrier means that those single points put the top's structure under the landing's, so that they show no barrier at that structure. In r²SCAN+rVV10 the cell's moment is 1 μB at the upper landing and 3 at the top, so the barrier assumes that the spin changes freely on the way.", "energies": {"barrier_from_above_eV": {"r²SCAN+rVV10": 4.16, "HSE06+rVV10": 4.34, "rev-vdW-DF2": 4.49, "RPBE": 4.09}, "barrier_from_below_eV": {"r²SCAN+rVV10": 0.03, "HSE06+rVV10": 0.07, "rev-vdW-DF2": -0.02, "RPBE": 0.02}, "binding_energy_eV": {"r²SCAN+rVV10": 6.38, "HSE06+rVV10": 6.57, "rev-vdW-DF2": 6.34, "RPBE": 5.37}, "top_over_the_free_atom_eV": {"r²SCAN+rVV10": -2.23, "HSE06+rVV10": -2.23, "rev-vdW-DF2": -1.85, "RPBE": -1.28}, "deepest_minimum_over_the_solid_metal_eV": {"r²SCAN+rVV10": 1.92}, "top_over_the_solid_metal_eV": {"r²SCAN+rVV10": 6.08}, "deepest_minimum_over_an_adatom_on_the_perfect_sheet_eV": {"r²SCAN+rVV10": -3.87, "HSE06+rVV10": -4.17, "rev-vdW-DF2": -4.0, "RPBE": -3.67}, "top_over_an_adatom_on_the_perfect_sheet_eV": {"r²SCAN+rVV10": 0.28, "HSE06+rVV10": 0.16, "rev-vdW-DF2": 0.49, "RPBE": 0.43}}, "agreement": {"barrier_from_above": "The 4 functionals span 0.40 eV (10% of r²SCAN+rVV10's value), and agree on the sign.", "binding_energy": "The 4 functionals span 1.20 eV (19% of r²SCAN+rVV10's value), and agree on the sign.", "top_over_the_free_atom": "The 4 functionals span 0.95 eV (43% of r²SCAN+rVV10's value), and agree on the sign."}, "rates": {"about": "log₁₀ of the passages a second of an atom at the upper landing, by Arrhenius's law with an assumed, and not calculated, attempt frequency of 10¹³ per second. It leaves out getting away on the far side, and the atom's leaving by easier ways.", "at_100_C": {"r²SCAN+rVV10": -43.2, "HSE06+rVV10": -45.6, "rev-vdW-DF2": -47.6, "RPBE": -42.2, "spread_in_decades": 5.4}, "at_400_C": {"r²SCAN+rVV10": -18.1, "HSE06+rVV10": -19.5, "rev-vdW-DF2": -20.6, "RPBE": -17.6, "spread_in_decades": 3.0}}, "landing_from_above": {"height_A": 1.84, "nearest_neighbours_A": {"Mo": [2.56, 2.56, 2.76], "Se": [2.87, 2.87]}, "guest_hirshfeld_moment_muB": 0.59, "guest_bader_charge_e": 0.84, "largest_move_of_a_sheet_atom_A": 0.13, "cell_moment_muB": {"r²SCAN+rVV10": 1.0, "HSE06+rVV10": 1.0, "rev-vdW-DF2": 1.0, "RPBE": 1.0}, "highest_filled_and_lowest_empty_level_from_the_upper_vacuum_eV": {"r²SCAN+rVV10": [-4.28, -3.86], "HSE06+rVV10": [-4.51, -3.72]}}, "landing_from_below": {"height_A": -3.53, "nearest_neighbours_A": {"Se": [2.59, 2.62, 2.8]}, "guest_hirshfeld_moment_muB": 3.15, "guest_bader_charge_e": 0.77, "largest_move_of_a_sheet_atom_A": 0.11, "cell_moment_muB": {"r²SCAN+rVV10": 3.0, "HSE06+rVV10": 3.0, "rev-vdW-DF2": 3.0, "RPBE": 3.0}, "highest_filled_and_lowest_empty_level_from_the_upper_vacuum_eV": {"r²SCAN+rVV10": [-4.95, -4.27], "HSE06+rVV10": [-5.15, -4.14]}}, "top_of_the_path": {"height_A": -3.4, "nearest_neighbours_A": {"Se": [2.48, 2.6, 2.85]}, "guest_hirshfeld_moment_muB": 3.0, "guest_bader_charge_e": 0.8, "largest_move_of_a_sheet_atom_A": 0.1, "cell_moment_muB": {"r²SCAN+rVV10": 3.0, "HSE06+rVV10": 3.0, "rev-vdW-DF2": 3.0, "RPBE": 3.0}, "highest_filled_and_lowest_empty_level_from_the_upper_vacuum_eV": {"r²SCAN+rVV10": [-4.93, -4.29], "HSE06+rVV10": [-5.09, -4.09]}, "energy_of_bending_the_sheet_alone_eV": 0.2}, "path": {"about": "From above to below, in r²SCAN+rVV10, without the finer mesh. Energies count from the landing from above, and the images' include the smearing's entropy.", "steps": [{"minimum_eV": 0.0, "height_A": 1.84, "nearest_neighbours_A": {"Mo": [2.56, 2.56, 2.76], "Se": [2.87, 2.87]}}, {"hop": "climbed", "top_eV": 2.99, "images_height_A": [1.84, 1.72, 1.19, 0.67, 0.14, -0.06, -0.25, -0.2, 0.01], "images_eV": [0.0, -0.02, 0.33, 1.94, 2.15, 2.59, 2.99, 1.94, 1.63], "images_cell_moment_muB": [1.0, 1.0, 1.0, 1.0, 1.0, 1.0, 1.0, 1.0, 1.0]}, {"minimum_eV": 1.63, "height_A": 0.01, "nearest_neighbours_A": {"Se": [2.43, 2.45, 2.75, 2.81, 2.87, 2.89], "Mo": [2.47, 2.88, 2.94, 3.33]}}, {"hop": "climbed", "top_eV": 2.45, "images_height_A": [0.01, -0.33, -0.95, -1.11, -0.86, -0.71, -0.47], "images_eV": [1.63, 2.0, 2.43, 2.45, 2.15, 1.71, 1.45], "images_cell_moment_muB": [1.0, 1.0, 1.0, 1.0, 1.0, 1.0, 1.0]}, {"minimum_eV": 1.45, "height_A": -0.47, "nearest_neighbours_A": {"Se": [2.48, 2.51, 2.53, 2.57, 2.63], "Mo": [2.6, 2.92, 2.95, 3.31]}}, {"hop": "climbed", "top_eV": 2.67, "images_height_A": [-0.47, -0.7, -0.76, -0.99, -1.28, -1.72], "images_eV": [1.45, 1.68, 2.17, 2.3, 2.67, 2.27], "images_cell_moment_muB": [1.0, 1.0, 1.0, 1.0, 1.0, 1.0]}, {"minimum_eV": 2.27, "height_A": -1.72, "nearest_neighbours_A": {"Se": [2.41, 2.42, 2.67, 2.73], "Mo": [2.42, 2.95, 2.95]}}, {"hop": "climbed", "top_eV": 4.16, "images_height_A": [-1.72, -1.98, -2.66, -3.4, -3.53], "images_eV": [2.27, 2.91, 3.86, 4.16, 4.14], "images_cell_moment_muB": [1.0, 1.0, 1.0, 3.0, 3.0]}, {"minimum_eV": 4.14, "height_A": -3.53, "nearest_neighbours_A": {"Se": [2.59, 2.62, 2.8]}}], "crosses_this_far_from_the_axis_A": 3.4}, "structures": {"about": "Cartesian positions in Å, from r²SCAN+rVV10, of the guest and of 24 of the sheet's atoms about its way.", "cell": [[14.866, 8.583, 0.0], [-14.866, 8.583, 0.0], [0.0, 0.0, 17.0]], "empty": ["Mo 3.26 -1.88 -0.04", "Mo 1.57 0.90 -0.10", "Se 3.19 0.00 1.62", "Se 3.29 0.02 -1.70", "Mo -1.57 0.90 -0.10", "Se 0.00 0.00 -1.81", "Se -1.60 2.76 1.62", "Se -1.66 2.84 -1.70", "Mo 0.00 3.77 -0.04", "Se 1.60 2.76 1.62", "Se 1.66 2.84 -1.70", "Mo -1.64 -4.75 0.00", "Mo -3.26 -1.88 -0.04", "Se -1.59 -2.76 1.62", "Se -1.63 -2.86 -1.70", "Mo 1.64 -4.75 0.00", "Mo 0.00 -1.81 -0.10", "Se 1.59 -2.76 1.62", "Se 1.63 -2.86 -1.70", "Se -4.91 -2.83 1.65", "Se -4.95 -2.86 -1.65", "Mo -4.93 0.95 0.00", "Se -3.19 0.00 1.62", "Se -3.29 0.02 -1.70"], "landing_from_above": ["Ta -0.30 -0.17 1.68", "Mo 3.31 -1.90 -0.03", "Mo 1.55 0.90 -0.07", "Se 3.20 -0.01 1.64", "Se 3.31 0.00 -1.68", "Mo -1.63 0.94 -0.20", "Se 0.00 0.00 -1.88", "Se -1.57 2.76 1.59", "Se -1.63 2.95 -1.75", "Mo 0.01 3.82 -0.04", "Se 1.59 2.78 1.64", "Se 1.66 2.87 -1.68", "Mo -1.64 -4.73 -0.01", "Mo -3.35 -1.94 -0.05", "Se -1.61 -2.73 1.62", "Se -1.72 -2.89 -1.74", "Mo 1.65 -4.74 -0.01", "Mo 0.00 -1.88 -0.20", "Se 1.60 -2.75 1.59", "Se 1.74 -2.89 -1.75", "Se -4.96 -2.86 1.67", "Se -5.02 -2.90 -1.67", "Mo -4.92 0.95 -0.01", "Se -3.17 -0.03 1.62", "Se -3.36 -0.04 -1.74"], "landing_from_below": ["Ta -1.53 -1.13 -3.59", "Mo 3.29 -1.89 -0.04", "Mo 1.66 0.86 -0.14", "Se 3.22 -0.01 1.62", "Se 3.36 0.00 -1.73", "Mo -1.66 0.93 -0.14", "Se -0.02 0.03 -1.79", "Se -1.61 2.75 1.60", "Se -1.67 2.89 -1.72", "Mo 0.00 3.78 -0.04", "Se 1.61 2.73 1.59", "Se 1.67 2.86 -1.70", "Mo -1.64 -4.77 0.00", "Mo -3.30 -1.88 -0.03", "Se -1.59 -2.76 1.61", "Se -1.63 -2.84 -1.65", "Mo 1.63 -4.74 0.01", "Mo 0.05 -1.78 -0.07", "Se 1.62 -2.75 1.64", "Se 1.64 -2.86 -1.70", "Se -4.93 -2.84 1.66", "Se -4.97 -2.87 -1.65", "Mo -4.96 0.95 -0.01", "Se -3.22 0.01 1.61", "Se -3.34 -0.01 -1.76"], "top_of_the_path": ["Ta -1.99 -1.31 -3.49", "Mo 3.28 -1.90 -0.03", "Mo 1.54 0.88 -0.10", "Se 3.17 0.00 1.61", "Se 3.30 0.01 -1.69", "Mo -1.58 0.99 -0.15", "Se -0.03 -0.01 -1.89", "Se -1.59 2.78 1.62", "Se -1.67 2.91 -1.73", "Mo 0.00 3.79 -0.04", "Se 1.58 2.74 1.61", "Se 1.66 2.84 -1.69", "Mo -1.64 -4.81 0.00", "Mo -3.28 -1.88 -0.07", "Se -1.57 -2.77 1.57", "Se -1.58 -2.91 -1.65", "Mo 1.64 -4.75 0.01", "Mo 0.09 -1.83 -0.11", "Se 1.62 -2.77 1.64", "Se 1.67 -2.89 -1.72", "Se -4.89 -2.82 1.63", "Se -4.96 -2.86 -1.68", "Mo -4.97 0.97 -0.01", "Se -3.18 0.03 1.56", "Se -3.32 0.10 -1.76"]}, "notes_on_the_results": {"doubts": ["The path crosses the sheet about 3.4 Å from the defect's middle, and so beside the opening."]}, "run_times": ["relaxation with r²SCAN+rVV10 in our DFT code (3 atoms): 7 s on 8 vCPUs (AMD EPYC).", "starting structures, relaxed by the learned potential PET-MAD-S 1.6 (80 atoms): 46 s on 4 vCPUs (AMD EPYC).", "r²SCAN+rVV10 relaxations in our DFT code, with searches for lower electronic states, 31 runs (80 to 81 atoms): 147 to 1,489 s each on 16 vCPUs (AMD EPYC, Intel Xeon).", "a search for resting places and paths, by the learned potential PET-MAD-S 1.6 (81 atoms): 1,576 s on 8 vCPUs (AMD EPYC).", "r²SCAN+rVV10 climbing elastic band in our DFT code, with a search for lower electronic states at its top, 12 runs (81 atoms): 1,364 to 3,097 s each on 16 vCPUs (AMD EPYC, Intel Xeon).", "single points in our DFT code, with searches for lower electronic states, by r²SCAN+rVV10, rev-vdW-DF2, RPBE, 5 runs (1 to 81 atoms): 84 to 1,523 s each on 16 vCPUs (AMD EPYC).", "HSE06+rVV10 single point in our DFT code, started from r²SCAN+rVV10's, with searches for lower electronic states, 4 runs (1 to 81 atoms): 16 to 100 s each on one H200.", "single points in our DFT code, with searches for lower electronic states, by r²SCAN+rVV10 (80 atoms): 177 s on 16 vCPUs (AMD EPYC).", "HSE06+rVV10 single point in our DFT code, started from r²SCAN+rVV10's, with searches for lower electronic states (80 atoms): 50 s on one H100.", "r²SCAN+rVV10 relaxation of the solid metal in our DFT code (1 atoms): 20 s on 8 vCPUs (AMD EPYC)."]}